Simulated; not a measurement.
{"formula": "Mn2GeSe4", "space_group": "I-4", "property": "relaxed structure and formation energy", "method": {"name": "r²SCAN+rVV10", "program": "dft"}, "notes": ["A learned potential took the relaxation's first steps, and DFT finished it. No distortion of lower symmetry was looked for, except any that an order of spins or orbitals brings, so the crystal may be unstable against one.", "The hull is built from a list of measured and predicted phases of these elements, in the same method. Most of those were relaxed by a learned potential and then loosely by DFT, which in a few left the potential's cell as it was.", "In our tests the cohesive energies of 22 transition metals missed by 0.4 eV per atom on average, and a compound carries its elements' errors in proportion.", "A label such as Mn1 counts that element's sites, in the structure's order.", "Without a U, the gap in r²SCAN+rVV10 of a compound with moments on an open d shell can be several times too narrow.", "r²SCAN+rVV10 can choose the wrong magnetic order, or give one to a crystal that really has none."], "structure": {"cell": {"a": 5.575, "c": 11.094}, "sites": [["Mn", "2a", 0, 0, 0], ["Mn", "2c", 0, 0.5, 0.25], ["Ge", "2b", 0, 0, 0.5], ["Se", "8g", 0.2168, 0.2581, 0.6309]], "relaxed_in": "r²SCAN+rVV10", "before_relaxation": {"source": "a calculated one from the Open Quantum Materials Database", "space_group": "I-4", "cell": {"a": 5.643, "c": 11.313}, "sites": [["Mn", "2a", 0, 0, 0], ["Mn", "2c", 0, 0.5, 0.25], ["Ge", "2b", 0, 0, 0.5], ["Se", "8g", 0.2194, 0.2583, 0.6308]]}}, "values": {"formation_energy_eV_per_atom": -0.639, "energy_above_hull_meV_per_atom": 22, "cohesive_energy_eV_per_atom": 3.75, "band_gap_eV": 1.29, "gap_is_direct": false, "least_direct_gap_eV": 1.38, "density_g_per_cm3": 4.8, "volume_Å3_per_atom": 24.63, "magnetic_order": "ferrimagnetic", "kind_of_order_is_decided_in_this_method": true, "net_moment_μB_per_formula_unit": 0.0, "dimensions_of_bonding": 3, "is_polar": false, "nearest_neighbours_Å": {"Ge–Se": 2.38, "Mn–Se": 2.51}, "neighbours": {"Mn1": "4 Se at 2.53 Å [MnSe₄ tetrahedron]", "Mn2": "4 Se at 2.51 Å [MnSe₄ tetrahedron, angles 106 to 117°]", "Ge": "4 Se at 2.38 Å [GeSe₄ tetrahedron, angles 105 to 112°]", "Se": "1 Ge at 2.38 Å and 2 Mn at 2.51 and 2.53 Å"}, "shortest_distances_of_other_pairs_Å": {"Mn–Mn": 3.93, "Mn–Ge": 3.93}, "lowest_mixture_of_other_formulas": [{"formula": "MnSe", "space_group": "P6_3/mmc", "share_of_atoms": 0.571, "formation_energy_eV_per_atom": -0.93, "structure_is_from": "the Materials Project"}, {"formula": "GeSe2", "space_group": "I-42d", "share_of_atoms": 0.429, "formation_energy_eV_per_atom": -0.301, "structure_is_from": "the Materials Project"}], "energy_above_that_mixture_meV_per_atom": 22}, "measured": ["Measured on Mn2GeSe4 (orthorhombic): density 5.062 g/cm³ (X-ray density from lattice parameters).", "Measured on Mn2GeSe4 (Pnma): volume 23.35 Å³/atom (diffraction)."], "notes_on_the_results": {"notes": ["Through its 4 Se, each Mn shares corners with 4 Mn (Mn–Se–Mn 102°) and 4 Ge. Through its 4 Se, Ge shares corners with 8 Mn.", "The formation energy is relative to antiferromagnetic δ-Mn (lower in r²SCAN+rVV10 than its usual form), diamond Ge and trigonal Se.", "Another structure of this formula, a measured one (COD 1536321) in space group Pnma, lies 20 meV per atom below the crystal. That structure has a formation energy of −0.659 eV per atom and 23.4 Å³ per atom, and is listed with 28 atoms in its primitive cell. On its own mesh of k-points, that structure's gap is 0.6 eV in r²SCAN+rVV10 (a full calculation may find another magnetic order, and a gap that differs by about 1 eV).", "Its opposed Mn moments are equal, as in an antiferromagnet, and it counts as ferrimagnetic only because no symmetry relates their sites.", "The band gap is indirect, from the zone-boundary point k = (0.5, 0.5, 0) to the zone-boundary point k = (0, 0, 1). Both edges of the gap belong to the spin of the negative moments. The least direct gap within one spin lies at Γ. Here k is in the reciprocal axes of the conventional cell."], "on_the_method": {"known_error": "On compounds with a large volume per atom in our tests, it missed measured formation enthalpies by 0.06 eV per atom and volumes by 1.7% on average. Its competing phases and elements may have used any of our builds. Put on one zero, their energies agreed within 0.13 meV per atom in nine of ten, but about one magnetic run in fifty ended in another state."}}, "run_times": {"relaxation_and_ground_state": ["The learned potential PET-OMat, first guess at the structure, which DFT may not use (7 atoms): 9 s on 4 vCPUs (AMD EPYC).", "r²SCAN+rVV10 single point, 7 runs (7 atoms, spin-polarised): from 12 s (75 k-points, light settings) to 55 s (256 k-points) on 4 vCPUs (Intel Xeon), summing to 3.2 min.", "r²SCAN+rVV10 single point, 6 runs (spin-polarised, light settings): from 10 s to 32 s (both of those: 28 atoms, 32 k-points) on 16 vCPUs, summing to 1.7 min.", "r²SCAN+rVV10 relaxation, 2 runs (7 atoms, spin-polarised): 5 s (4×4×4 k-mesh, 5 steps) and 7 s (5×5×5 k-mesh, 6 steps) on 16 vCPUs (AMD EPYC).", "r²SCAN+rVV10 single point with band energies, 2 runs (7 atoms, 245 k-points, spin-polarised): 8 s (bands at 52 k-points) and 14 s (bands at 17 k-points) on 16 vCPUs.", "Together these used 50 vCPU-minutes."]}}